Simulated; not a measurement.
{"formula": "Sr(XeF2)3(PF6)2", "space_group": "C2/m", "property": "band gap", "method": {"name": "HSE06, without phonons or spin–orbit coupling, but for the values that name the coupling", "program": "dft"}, "notes": ["The change that spin–orbit coupling makes to the gap is from HSE06 made self-consistent with it.", "HSE06's band edges weren't searched for again with the coupling, so its gap with that may really be narrower.", "Coordinates of k are in the reciprocal axes of the conventional cell."], "caution": "The crystal's structure or ground state is in some doubt; see the notes after the results.", "values": {"band_gap_eV": 5.02, "gap_type": "indirect, but nearly direct", "valence_top_at": "zone-boundary point k = (1, 0, 0)", "conduction_bottom_at": "zone-boundary point k = (1, 0, −0.5)", "least_direct_gap_eV": 5.04, "least_direct_gap_at": "zone-boundary point k = (1, 0, −0.5)", "band_gap_with_spin_orbit_eV": 4.79, "least_direct_gap_with_spin_orbit_eV": 4.81}, "structure": {"cell": {"a": 12.171, "b": 11.883, "c": 10.512, "beta": 99.41}, "sites": [["Sr", "4i", 0.2153, 0, 0.7217], ["P", "4e", 0.25, 0.25, 0], ["P", "4i", 0.2958, 0, 0.4048], ["Xe", "2a", 0, 0, 0], ["Xe", "2b", 0, 0.5, 0], ["Xe", "8j", 0.0551, 0.2381, 0.3324], ["F", "4i", 0.0357, 0, 0.8192], ["F", "4i", 0.1826, 0, 0.4769], ["F", "4i", 0.2147, 0, 0.2686], ["F", "4i", 0.3694, 0, 0.55], ["F", "4i", 0.4047, 0, 0.3396], ["F", "4i", 0.4183, 0, 0.8182], ["F", "8j", 0.08, 0.1508, 0.6335], ["F", "8j", 0.132, 0.2389, 0.0496], ["F", "8j", 0.1888, 0.3088, 0.8713], ["F", "8j", 0.1917, 0.32, 0.304], ["F", "8j", 0.2049, 0.3648, 0.5908], ["F", "8j", 0.2304, 0.1252, 0.9301]], "relaxed_in": "r²SCAN+rVV10", "starting_structure": "a measured one from the Crystallography Open Database"}, "ground_state": {"method": "r²SCAN+rVV10", "program": "dft", "energy_above_hull_meV_per_atom": 0, "band_gap_eV": 3.75, "band_gap_with_spin_orbit_eV": 3.57, "magnetic_order": "none"}, "notes_on_the_results": {"notes": ["The remaining notes are on the crystal's structure and ground state.", "The ground state's band edges weren't searched for again with spin–orbit coupling, so its gap with that may be too wide."], "on_the_method": {"known_error": "In our tests on ten ionic halides to which it gave 4 to 6 eV, HSE06 was 1.1 to 2.6 eV narrower than the measured band gap."}}, "run_times": {"this_property": ["HSE06 single point with band energies (48 atoms, 8 k-points, bands at 4 k-points): 23 s on 32 vCPUs (AMD EPYC).", "HSE06 single point with band energies (48 atoms, 9 k-points, bands at 3 k-points): 69 s on 16 vCPUs (Intel Xeon).", "HSE06+SOC single point with band energies (48 atoms, 9 k-points, bands at 3 k-points): 7.1 min on 32 vCPUs (Intel Xeon).", "Together these used 4.3 vCPU-hours."]}}